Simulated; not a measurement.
{"formula": "Hf", "space_group": "P6_3/mmc", "property": "dilute substitutional solute", "of": {"solute": "Cr"}, "method": {"name": "r²SCAN supercell, relaxed in a fixed cell and corrected for its strain", "program": "dft", "known_error": "In pure non-magnetic metals, plain r²SCAN missed 22 measured heats of solution by 0.13 eV on average and up to 0.5, 32 changes of volume by 0.6 Å³ and up to 3.8, with transition metals' the worst, and 18 bindings with a vacancy by 0.07 eV and up to 0.2, and all three heats at saturation were 0.3 to 0.7 eV too high."}, "notes": ["One atom of Cr took the place of one of Hf in a supercell of 48 atoms that repeats every 10.1 Å, and the atoms were relaxed in the fixed cell.", "No site between the atoms was calculated. Each relaxation kept its starting symmetry, so a lower form with less would have been missed. Zero-point motion and the entropy of vibrations are left out.", "The values leave out spin–orbit coupling."], "caution": "The crystal's structure or ground state is in some doubt; see the notes after the results.", "values": {"replaces": "Hf", "heat_of_solution_from_its_element_eV": 0.85, "heat_of_solution_at_saturation_eV": 0.85, "change_of_volume_Å3_per_solute_atom": -6.1, "solute_moment_μB": 3.7}, "structure": {"cell": {"a": 3.198, "c": 5.047}, "sites": [["Hf", "2c", "1/3", "2/3", 0.25]], "relaxed_in": "r²SCAN", "starting_structure": "a measured one from the Crystallography Open Database"}, "ground_state": {"method": "r²SCAN", "program": "dft", "energy_above_hull_meV_per_atom": 0, "magnetic_order": "none"}, "notes_on_the_results": {"notes": ["Its heat of solution is 0.85 eV, counted from antiferromagnetic bcc Cr (space group Im-3m). None of the compounds of Cr that were calculated would form first, so the heat at saturation is the same. The higher that is, the less dissolves. r²SCAN puts the magnetic metal Cr too low in energy beside many of its compounds, so a heat that is counted from it may be some tenths of an eV too high, above all where the solute loses its moment.", "Relaxing moves the nearest atoms: 12 Hf by 0.03 Å inwards on average. By the cell's stress and the host's bulk modulus, each atom of Cr would shrink the crystal by 6.1 Å³, or 27% of a mean atom's volume. The Cr has a moment of 3.67 μB. A real solute's may fluctuate or be screened, which this calculation can't show, and its size and heat depend on it.", "The remaining notes are on the crystal's structure and ground state.", "Learned potentials relaxed some other structures of this formula and put them higher, and DFT didn't calculate them, so one may still be lower."]}, "run_times": {"this_property": ["Choice of a supercell: 3 s on 16 vCPUs (Intel Xeon).", "r²SCAN single point, 3 runs (2 atoms, 3,888 k-points): 6 to 7 s each on 4 vCPUs (AMD EPYC), summing to 20 s.", "r²SCAN single point, 2 runs (48 atoms, spin-polarised): 1.8 min (3×3×3 k-mesh) and 9.0 min (162 k-points) on 16 vCPUs (AMD EPYC).", "r²SCAN relaxation in a fixed cell, 3 runs (48 atoms, 3×3×3 k-mesh): from 69 s (4 steps) to 3.9 min (spin-polarised, 5 steps) on 16 vCPUs (AMD EPYC), summing to 6.8 min.", "Together these used 4.7 vCPU-hours.", "Its runs, timed or not, include those on the perfect crystal, but not any shared ones behind its elements' energies and its competing phases."]}}